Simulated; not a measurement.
{"formula": "Ba2ScNpO6", "space_group": "C2/m", "property": "relaxed structure and formation energy", "method": {"name": "r²SCAN", "program": "dft", "known_error": "On compounds of Pa to Cm in our tests, with or without rVV10, it missed over 50 measured formation enthalpies by 0.07 to 0.08 eV per atom and 147 volumes by 2.2% on average."}, "notes": ["A learned potential took the relaxation's first steps, and DFT finished it. No distortion of lower symmetry was looked for, except any that an order of spins or orbitals brings, so the crystal may be unstable against one.", "The values with spin–orbit coupling rest on a further run, with no atom moved and the spins started along c. All the others leave it out. With Pa to Cm we haven't tested the coupling's effect on the formation energy against measurement, and it can differ much between functionals and between programs.", "The hull is built from a list of measured and predicted phases of these elements, in the same method. Most of those were relaxed by a learned potential and then loosely by DFT, which in a few left the potential's cell as it was.", "In our tests the cohesive energies of 22 transition metals missed by 0.4 eV per atom on average, and a compound carries its elements' errors in proportion.", "In our tests the cohesive energies of Th to Cm missed by up to 1 eV per atom.", "A label such as O1 counts that element's sites, in the structure's order.", "The formation energy is relative to bcc Ba, hcp Sc (ferromagnetic in r²SCAN, unlike the real metal; the moments lower that metal by about 40 meV per Sc atom), α-Np and O₂ molecules.", "A partly filled 5f shell has several states in r²SCAN, and a calculation can end in one that is up to 0.1 eV per atom above the lowest, with another gap and another ranking of the magnetic orders. An order of the 5f electrons can distort a crystal far more here than it really does: in our tests it strained a cubic one by 3.5%.", "The moments on neptunium are the spins alone, without the orbital moment, which opposes the spin and is usually as large or larger. The real moments on neptunium, and their order, may be quite different, or they may vanish.", "Neptunium has no stable isotope, so this crystal is radioactive.", "r²SCAN can choose the wrong magnetic order, or give one to a crystal that really has none."], "caution": "Some of these results are doubtful; see the notes after them.", "values": {"formation_energy_eV_per_atom": -3.473, "energy_above_hull_meV_per_atom": 0, "cohesive_energy_eV_per_atom": 6.42, "band_gap_eV": 0.83, "gap_is_direct": true, "least_direct_gap_eV": 0.83, "density_g_per_cm3": 7.11, "volume_Å3_per_atom": 15.24, "magnetic_order": "ferromagnetic", "kind_of_order_is_decided_in_this_method": false, "net_moment_μB_per_formula_unit": 2.0, "formation_energy_with_spin_orbit_eV_per_atom": -3.491, "band_gap_with_spin_orbit_eV": 0.73, "dimensions_of_bonding": 3, "is_polar": false, "nearest_neighbours_Å": {"Sc–O": 2.12, "Np–O": 2.13, "Ba–O": 2.8}, "neighbours": {"Ba": "12 O at 2.80 to 3.22 Å [BaO₁₂ cuboctahedron]", "Sc": "6 O at 2.12 Å [ScO₆ octahedron]", "Np": "6 O (2 at 2.13 and 4 at 2.14 Å) [NpO₆ octahedron]", "O1": "1 Sc at 2.12 Å, 1 Np at 2.13 Å and 4 Ba (1 at 2.80, 2 at 3.00 and 1 at 3.22 Å)", "O2": "1 Sc at 2.12 Å, 1 Np at 2.14 Å and 4 Ba at 2.87 to 3.15 Å"}, "shortest_distances_of_other_pairs_Å": {"Ba–Sc": 3.66, "Ba–Np": 3.67}, "lowest_mixture_of_other_formulas": [{"formula": "Ba3Sc2NpO9", "space_group": "P-3m1", "share_of_atoms": 0.75, "formation_energy_eV_per_atom": -3.477, "structure_is_from": "Alexandria"}, {"formula": "BaNpO3", "space_group": "Pnma", "share_of_atoms": 0.25, "formation_energy_eV_per_atom": -3.433, "structure_is_by_analogy": true}], "energy_above_that_mixture_meV_per_atom": -7}, "structure": {"cell": {"a": 10.355, "b": 5.979, "c": 6.027, "beta": 125.21}, "sites": [["Ba", "4i", 0.2512, 0, 0.7531], ["Sc", "2a", 0, 0, 0], ["Np", "2d", 0, 0.5, 0.5], ["O", "4i", 0.2489, 0, 0.2856], ["O", "8j", 0.0204, 0.2494, 0.7726]], "relaxed_in": "r²SCAN", "before_relaxation": {"source": "a calculated one from the Alexandria database", "space_group": "I4/m", "cell": {"a": 6.032, "c": 8.575}, "sites": [["Ba", "4d", 0, 0.5, 0.25], ["Sc", "2a", 0, 0, 0], ["Np", "2b", 0, 0, 0.5], ["O", "4e", 0, 0, 0.2494], ["O", "8h", 0.2247, 0.2741, 0]]}}, "notes_on_the_results": {"notes": ["The crystal's relaxation began in space group I4/m with 10 atoms in the primitive cell, and didn't keep that symmetry.", "Through its 12 O, Ba shares faces with 6 Ba, 4 Sc and 4 Np, and corners with 12 Ba. Through its 6 O, Sc shares faces with 8 Ba, and corners with 6 Np. Through its 6 O, Np shares faces with 8 Ba, and corners with 6 Sc.", "Another structure of this formula, one built by analogy with a form of Ba₂ScUO₆, in space group Fm-3m, lies 2 meV per atom above the crystal, which counts as a tie, and has nearly the same volume.", "The magnetic order is undecided, since the lowest states are too close to rank with confidence.", "The gap depends on the order: in r²SCAN and on the same k-points, another state, with opposed spins and no net moment, has a gap that is 0.17 eV wider.", "The band gap is direct, at the zone-boundary point k = (0, 0, 0.5). Both edges of the gap belong to the majority spin. r²SCAN puts the filled 5f levels of neptunium too high and the empty ones too low, so the real gap may be much wider than r²SCAN's, as it was by 1.5 to 2 eV in our tests of three dioxides. Here k is in the reciprocal axes of the conventional cell."]}, "run_times": {"relaxation_and_ground_state": ["The learned potential PET-OMat, first guess at the structure, which DFT may not use (10 atoms): 7 s on 4 vCPUs (AMD EPYC).", "r²SCAN single point, 6 runs: from 11 s (10 atoms, 5×5×5 k-mesh, light settings) to 56 s (20 atoms, 64 k-points, spin-polarised, light settings) on 4 vCPUs (Intel Xeon), summing to 3.2 min.", "r²SCAN single point, 10 runs (spin-polarised): from 11 s (10 atoms, 4×4×4 k-mesh) to 2.4 min (20 atoms, 64 k-points, light settings) on 16 vCPUs (Intel Xeon), summing to 9.3 min.", "r²SCAN relaxation, 4 runs (spin-polarised): from 28 s (10 atoms, 5×5×5 k-mesh, 7 steps) to 5.2 min (20 atoms, 32 k-points, 15 steps) on 16 vCPUs (Intel Xeon), summing to 12 min.", "r²SCAN single point with band energies, 4 runs (10 atoms, spin-polarised): from 17 s (100 k-points, bands at 17 k-points) to 2.1 min (294 k-points, bands at 24 k-points) on 16 vCPUs (Intel Xeon), summing to 4.1 min.", "r²SCAN+SOC single point with band energies (10 atoms, 100 k-points, bands at 17 k-points): 2.5 min on 16 vCPUs (Intel Xeon).", "Together these used 7.7 vCPU-hours."]}}